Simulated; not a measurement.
{"formula": "ScSe", "space_group": "P-6m2", "property": "relaxed structure and formation energy", "method": {"name": "r²SCAN", "program": "dft", "known_error": "On compounds other than oxides and halides in our tests, it missed measured formation enthalpies by 0.06 eV per atom and volumes by 1.6% on average. Its competing phases and elements may have used any of our builds. Put on one zero, their energies agreed within 0.13 meV per atom in nine of ten, but about one magnetic run in fifty ended in another state."}, "notes": ["A learned potential took the relaxation's first steps, and DFT finished it. No distortion of lower symmetry was looked for, except any that an order of spins or orbitals brings, so the crystal may be unstable against one.", "The hull is built from a list of measured and predicted phases of these elements, in the same method. Most of those were relaxed by a learned potential and then loosely by DFT, which in a few left the potential's cell as it was.", "In our tests the cohesive energies of 22 transition metals missed by 0.4 eV per atom on average, and a compound carries its elements' errors in proportion.", "The states at the Fermi level are averaged over about 0.1 eV.", "The formation energy is relative to hcp Sc (ferromagnetic in r²SCAN, unlike the real metal; the moments lower that metal by about 40 meV per Sc atom) and trigonal Se.", "r²SCAN can give a metal moments that are too large, or that the real one lacks, and can choose the wrong order."], "caution": "Some of these results are doubtful; see the notes after them.", "values": {"formation_energy_eV_per_atom": -1.773, "energy_above_hull_meV_per_atom": 62, "cohesive_energy_eV_per_atom": 5.05, "band_gap_eV": 0.0, "states_at_fermi_level_per_eV_per_atom": 0.28, "unenhanced_sommerfeld_coefficient_mJ_per_K2_per_mol_of_atoms": 0.66, "density_g_per_cm3": 4.96, "volume_Å3_per_atom": 20.73, "magnetic_order": "ferromagnetic", "kind_of_order_is_decided_in_this_method": true, "net_moment_μB_per_formula_unit": 0.88, "dimensions_of_bonding": 3, "is_polar": false, "nearest_neighbours_Å": {"Sc–Se": 2.77}, "neighbours": {"Sc": "6 Se at 2.77 Å and 8 Sc (2 at 3.56 and 6 at 3.67 Å) [ScSe₆ trigonal prism]", "Se": "6 Sc at 2.77 Å"}, "lowest_mixture_of_other_formulas": [{"formula": "Sc5Se6", "space_group": "C2/m", "share_of_atoms": 0.688, "formation_energy_eV_per_atom": -1.941, "structure_is_from": "Alexandria"}, {"formula": "Sc3Se2", "space_group": "Pnma", "share_of_atoms": 0.312, "formation_energy_eV_per_atom": -1.449, "structure_is_from": "Alexandria"}], "energy_above_that_mixture_meV_per_atom": 14}, "measured": ["Measured on ScSe (Fm-3m): volume 20.09 Å³/atom (diffraction)."], "structure": {"cell": {"a": 3.668, "c": 3.56}, "sites": [["Sc", "1a", 0, 0, 0], ["Se", "1d", "1/3", "2/3", 0.5]], "relaxed_in": "r²SCAN", "before_relaxation": {"source": "a calculated one from the Alexandria database", "space_group": "P-6m2", "cell": {"a": 3.676, "c": 3.564}, "sites": [["Sc", "1a", 0, 0, 0], ["Se", "1d", "1/3", "2/3", 0.5]]}}, "notes_on_the_results": {"notes": ["Through its 6 Se, Sc shares faces with 2 Sc, edges with 6 Sc, and corners with 12 Sc (Sc–Se–Sc 135°).", "The crystal lies 62 meV per atom above another structure of this formula, one built by analogy with a form of ScTe, in space group P6_3/mmc. That structure has a formation energy of −1.836 eV per atom and 20.4 Å³ per atom, and is listed with 8 atoms in its primitive cell. On its own mesh of k-points, that structure's gap is zero in r²SCAN.", "Another structure of this formula, a measured one (COD 1537916) in space group Fm-3m, lies 29 meV per atom below the crystal.", "Its electrons could fill whole bands, but these overlap the next by at least 1.18 eV."]}, "run_times": {"relaxation_and_ground_state": ["The learned potential PET-MAD, first guess at the structure, which DFT may not use (2 atoms): 11 s on 4 vCPUs (Intel Xeon).", "r²SCAN single point, 7 runs: from 3 s (2 atoms, 252 k-points, spin-polarised) to 14 s (4 atoms, 864 k-points, spin-polarised, light settings) on 4 vCPUs (AMD EPYC), summing to 59 s.", "r²SCAN single point, 3 runs (8 atoms, spin-polarised): from 11 s (432 k-points, light settings) to 18 s (1,620 k-points) on 16 vCPUs (Intel Xeon), summing to 40 s.", "r²SCAN relaxation, 2 runs (spin-polarised): 9 s (4 atoms, 600 k-points, 4 steps) and 14 s (2 atoms, 14×14×14 k-mesh, 5 steps) on 4 vCPUs (AMD EPYC).", "r²SCAN relaxation, 4 runs (spin-polarised): from 8 s (8 atoms, 300 k-points, 4 steps) to 19 s (2 atoms, 6,480 k-points, 5 steps) on 16 vCPUs, summing to 50 s.", "r²SCAN single point with band energies (2 atoms, 6,480 k-points, bands at 370 k-points, spin-polarised): 20 s on 4 vCPUs (AMD EPYC).", "Together these used 32 vCPU-minutes."]}}